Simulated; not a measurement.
{"formula": "NaAgOsBr6", "space_group": "P-31c", "property": "Mössbauer parameters", "of": {"nucleus": "189Os"}, "method": {"name": "r²SCAN+rVV10", "program": "dft", "known_error": "These runs use the DFT code's usual PAW data, as the ground state did."}, "notes": ["The parameters are for atoms at rest. Velocities are for the γ ray of 36.2 keV. The coupling is eQVzz, for the ground level's tabulated quadrupole moment Q of +860 mb (Stone, IAEA, INDC(NDS)-0833, 2021).", "The hyperfine field rests on the calculated magnetic order, leaves out its orbital and dipolar parts, which can be as large, and isn't given as a value. It has hardly been tested at this nucleus, and may be several times off.", "The isomer shift is against a source of ¹⁸⁹Ir, from the density at the nucleus by a straight line that is fitted to the measured shifts of 5 sites. So few sites, none of them in an alloy, make the known error itself unsure, and three of them are complex ions, which we calculated in salts of our own choice. We haven't compared this nucleus's calculated couplings with measured ones.", "Spin–orbit coupling is left out, which can move the gradients at and beside Os. In our tests it moved some heavy elements' by next to nothing, and Bi's in Bi₂Se₃ by over half.", "The gradients are those of the magnetic state, whose order, uneven filling of the orbitals or slight distortion can give a site a gradient or an asymmetry that the structure's symmetry forbids.", "The gradient at Os depends on how its open d shell is filled, which spin–orbit coupling, left out here, can change. In our tests on four salts of Fe with nearly degenerate d orbitals, the splittings were mostly 1.6 to 3 times too large.", "The remaining notes are on the crystal's structure and ground state.", "Without a U, the gap in r²SCAN+rVV10 of a compound with moments on an open d shell can be several times too narrow.", "r²SCAN+rVV10 can choose the wrong magnetic order, or give one to a crystal that really has none."], "caution": "The crystal's structure or ground state is in some doubt; see the notes after the results.", "values": {"sites": {"Os": {"isomer_shift_mm_per_s": 1.14, "quadrupole_coupling_mm_per_s": 21.14, "Vzz_1e21_V_per_m2": 29.7, "asymmetry": 0.78, "Vzz_axis": "at 26° to its shortest bond (to Br)", "contact_hyperfine_field_T": null}}}, "structure": {"cell": {"a": 6.862, "c": 11.853}, "sites": [["Na", "2c", "1/3", "2/3", 0.25], ["Ag", "2b", 0, 0, 0], ["Os", "2d", "2/3", "1/3", 0.25], ["Br", "12i", 0.0387, 0.3702, 0.6268]], "relaxed_in": "r²SCAN+rVV10", "starting_structure": "a calculated one from the Alexandria database"}, "ground_state": {"method": "r²SCAN+rVV10", "program": "dft", "energy_above_hull_meV_per_atom": 45, "magnetic_order": "antiferromagnetic"}, "notes_on_the_results": {"notes": ["At Os the calculation gives a contact hyperfine field of size 38.4 T.", "The remaining notes are on the crystal's structure and ground state.", "A distortion to a lower symmetry strains the crystal by up to 0.3% and shifts atoms by up to 0.02 Å, which is averaged out in the structure that is given.", "The ground state leaves out spin–orbit coupling, which is strong on Os, and can change or remove the moments, and with them the order and any gap."]}, "run_times": {"this_property": ["r²SCAN+rVV10 single point with electric field gradients (36 atoms, 160 k-points, spin-polarised): 4.3 min on 16 vCPUs (Intel Xeon)."]}}